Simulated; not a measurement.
{"material": "amorphous Co₆₂Fe₁₉B₁₄Si₅", "nominal_atomic_percent": {"B": 14.0, "Co": 62.0, "Fe": 19.0, "Si": 5.0}, "how_its_cells_were_made": "The learned potential PET-OMat-S 1.0 cooled 4 melts of about 100 atoms (starting temperature 2600 to 2700 K) at 70 to 73 K/ps, with its pressure corrected to DFT's, to 45% of their starting temperature, and then to 300 K in a few ps. VASP, in r²SCAN at one k-point, with collinear spin from a ferromagnetic start, then relaxed each glass's atoms and volume at 0 K. So fast a quench leaves more disorder than a real glass has, and the composition may really crystallise or unmix.", "cell": "Number 2 of 4. One cell's values scatter about the glass's.", "atoms_in_the_cell": {"B": 14, "Co": 62, "Fe": 19, "Si": 5}, "structure": {"method": "A learned potential's quench, relaxed in r²SCAN by VASP.", "cubic_cell_side_angstrom": 10.113, "positions_angstrom": {"B": [[2.97, 7.91, 1.44], [2.31, 7.31, 8.66], [9.93, 5.79, 0.3], [5.56, 7.3, 6.26], [9.88, 2.12, 9.24], [7.89, 0.21, 6.75], [7.44, 4.62, 8.39], [5.99, 7.08, 0.16], [4.66, 4.68, 0.86], [0.34, 3.51, 2.84], [3.33, 4.12, 5.4], [3.68, 1.66, 2.34], [7.24, 6.79, 8.99], [3.07, 2.41, 8.46]], "Co": [[1.88, 4.48, 3.62], [2.31, 9.19, 10.0], [9.25, 6.79, 8.83], [1.61, 6.65, 6.81], [5.92, 9.33, 6.45], [3.2, 1.3, 0.31], [7.49, 8.47, 0.13], [3.43, 9.04, 7.92], [1.29, 9.08, 2.13], [8.14, 2.51, 8.06], [2.87, 2.33, 6.49], [8.94, 9.79, 1.98], [9.47, 7.49, 1.38], [5.29, 6.8, 4.19], [0.36, 6.05, 4.79], [1.07, 2.3, 4.81], [5.57, 5.41, 9.1], [5.75, 7.92, 8.29], [5.32, 1.21, 3.62], [9.53, 0.5, 8.04], [9.4, 3.98, 4.64], [7.19, 6.25, 7.08], [0.61, 2.7, 7.47], [0.22, 0.16, 3.95], [9.44, 7.99, 3.78], [3.3, 2.54, 4.05], [3.06, 5.2, 9.83], [1.43, 4.37, 6.06], [0.64, 0.79, 0.38], [3.43, 5.95, 2.04], [5.12, 7.8, 1.85], [7.51, 5.59, 4.38], [4.61, 4.57, 3.73], [6.76, 0.28, 8.48], [4.52, 1.05, 8.14], [2.74, 0.19, 3.95], [9.21, 1.98, 3.34], [1.47, 6.98, 0.36], [7.36, 7.93, 5.25], [7.25, 3.91, 6.19], [3.74, 8.37, 5.71], [3.95, 7.31, 9.87], [6.52, 1.48, 6.23], [3.28, 8.0, 3.44], [1.41, 8.29, 4.95], [1.13, 4.74, 1.3], [3.1, 3.49, 1.7], [5.01, 9.45, 9.96], [4.19, 0.6, 5.75], [7.33, 1.71, 2.02], [7.14, 2.75, 4.23], [6.93, 3.59, 0.08], [9.34, 7.12, 6.36], [4.39, 3.2, 9.71], [1.13, 5.25, 8.59], [3.02, 6.13, 4.99], [1.88, 0.81, 8.41], [3.9, 6.64, 7.48], [8.09, 8.57, 7.77], [5.34, 9.11, 4.06], [0.88, 8.61, 7.79], [6.39, 9.82, 1.89]], "Fe": [[7.35, 7.72, 2.74], [9.31, 4.15, 9.33], [9.43, 2.84, 1.15], [8.27, 0.94, 0.02], [1.59, 3.06, 9.79], [5.81, 3.17, 7.89], [5.35, 3.03, 2.08], [1.51, 1.7, 2.35], [7.86, 5.81, 0.59], [3.87, 9.83, 1.91], [9.31, 4.79, 6.97], [9.46, 9.34, 5.88], [7.62, 0.1, 4.24], [5.98, 5.64, 2.02], [9.38, 5.51, 2.66], [1.58, 0.29, 6.15], [9.0, 1.84, 5.84], [3.34, 4.37, 7.65], [5.21, 5.24, 6.09]], "Si": [[1.37, 6.8, 2.81], [5.79, 1.48, 0.16], [7.64, 3.99, 2.37], [9.81, 8.97, 9.77], [5.05, 2.91, 5.44]]}}, "density": {"method": "The volume that VASP's r²SCAN gave after the learned potential's quench.", "known_error": "Against 31 measured amorphous metals it was 3% high on average, and its root-mean-square error in a change was 9%.", "g_per_cm3": 8.04}}